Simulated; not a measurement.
{"formula": "NaBa4B3N6", "space_group": "Im-3m", "property": "effective masses", "method": {"name": "r²SCAN without spin–orbit coupling or phonons, as the bare bands' conductivity masses, averaged over each edge's carriers at 300 K", "program": "The DFT code and BoltzTraP2 26.3.1", "known_error": "In our tests against HSE06 with spin–orbit coupling, r²SCAN's mean masses were 8% off for the electrons of 12 semiconductors and 13% off for the holes of nine, which were mostly too light."}, "notes": ["The distance to the next band is the least at one k-point, among the states within 0.1 eV of the edge.", "The remaining notes are on the crystal's structure and ground state.", "The gap in r²SCAN is typically 20 to 30% too narrow, by our tests."], "structure": {"cell": {"a": 7.913}, "sites": [["Na", "2a", 0, 0, 0], ["Ba", "8c", 0.25, 0.25, 0.25], ["B", "6b", 0, 0.5, 0.5], ["N", "12e", 0.3297, 0, 0]], "relaxed_in": "r²SCAN", "starting_structure": "a measured one from the Crystallography Open Database"}, "values": {"electron_mass_mₑ": 0.55, "electron_density_of_states_mass_mₑ": 0.63, "effective_density_of_conduction_states_at_300_K_per_cm3": 1.3e+19, "conduction_bottom_at": "Γ", "distance_to_the_next_conduction_band_eV": 0.0, "hole_mass_mₑ": 1.2, "hole_density_of_states_mass_mₑ": 3.1, "effective_density_of_valence_states_at_300_K_per_cm3": 1.4e+20, "valence_top_at": "H", "distance_to_the_next_valence_band_eV": 0.0}, "ground_state": {"method": "r²SCAN", "program": "dft", "energy_above_hull_meV_per_atom": 0, "magnetic_order": "none"}, "notes_on_the_results": {"notes": ["Three bands meet at the valence top."]}, "run_times": {"this_property": ["r²SCAN single point with band energies (14 atoms, 32 k-points, bands at 16 k-points): 8 s on 4 vCPUs (AMD EPYC).", "r²SCAN single point with band energies, 5 runs (14 atoms, 32 k-points): from 7 s (bands at 68 k-points) to 19 s (bands at 320 k-points) on 16 vCPUs (AMD EPYC), summing to 62 s.", "BoltzTraP2, band interpolation and Boltzmann transport (14 atoms, 9 bands, 385 irreducible k-points): 10 s on 4 vCPUs (Intel Xeon).", "Together these used 18 vCPU-minutes."]}}